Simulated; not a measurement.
{"formula": "NiFe2O4", "space_group": "Imma", "property": "relaxed structure and ground state", "method": {"name": "vdW-DF2", "program": "VASP 6.6.1", "in_general": "The crystal is relaxed with density functional theory in VASP, a plane-wave PAW code, using vdW-DF2, a nonlocal van der Waals functional, with spin. DFT starts from a learned potential's guess (PET-MAD or PET-OMat) where that lies near the starting structure, and from the starting structure too where the guess goes far. A few collinear magnetic orders are tried wherever a moment survives, and the relaxation keeps the starting symmetry unless such an order lowers it. All this is at 0 K, for perfectly ordered crystals, without zero-point energy, spin–orbit coupling or a Hubbard U. VASP gives the energies, forces and stresses, and our own optimiser moves the atoms and the cell, with the stress corrected for the finite cutoff.", "caveats": ["This functional's exchange is a GGA's, which makes a magnetic insulator's gap far too narrow, or closes it. In our test rev-vdW-DF2 gave NiCl₂ 1.0 eV, where HSE06 gave 4.2.", "The ground state's runs didn't search the filling of the open d or f shell, so a state of lower energy, perhaps with a gap, may have been missed.", "The real crystal is a cubic inverse spinel, with Ni and Fe mixed on the octahedral sites. This is an ordered model of it, in Imma, whose a and b axes lie at 45° to the cube's."]}, "notes": ["This functional's exchange is a GGA's, which makes a magnetic insulator's gap far too narrow, or closes it. In our test rev-vdW-DF2 gave NiCl₂ 1.0 eV, where HSE06 gave 4.2."], "values": {"volume_Å3_per_atom": 10.97, "density_g_per_cm3": 5.07, "formation_energy_eV_per_atom": -1.459, "band_gap_eV": 0.0, "magnetic_order": "ferrimagnetic", "net_spin_moment_μB_per_formula_unit": 1.96, "largest_atomic_spin_moment_μB": 3.54}, "structure": {"cell": {"a": 6.01, "b": 6.04, "c": 8.463}, "sites": [["Ni", "4a", 0, 0, 0], ["Fe", "4c", 0.25, 0.25, 0.25], ["Fe", "4e", 0, 0.25, 0.6234], ["O", "8h", 0, 0.0116, 0.2488], ["O", "8i", 0.2417, 0.25, 0.0086]], "relaxed_in": "vdW-DF2", "starting_structure": "a calculated one from the Materials Project", "before_relaxation": {"space_group": "Imma", "cell": {"a": 5.878, "b": 5.881, "c": 8.26}, "sites": [["Ni", "4a", 0, 0, 0], ["Fe", "4c", 0.25, 0.25, 0.25], ["Fe", "4e", 0, 0.25, 0.6225], ["O", "8h", 0, 0.0135, 0.2477], ["O", "8i", 0.2404, 0.25, 0.0084]]}}, "notes_on_the_results": {"notes": ["Relaxed NiFe₂O₄: space group Imma, 14 atoms in the primitive cell, 10.97 Å³ per atom, 5.07 g/cm³", "Neighbours: Ni has 6 O (4 at 2.10 and 2 at 2.11 Å) [NiO₆ octahedron, angles 87 to 93°]. Fe1 has 6 O (2 at 2.04 and 4 at 2.08 Å) [FeO₆ octahedron]. Fe2 has 4 O at 1.91 Å [FeO₄ tetrahedron]. O1 has 3 Fe (1 at 1.91 and 2 at 2.08 Å) and 1 Ni at 2.11 Å. O2 has 2 Fe at 1.91 and 2.04 Å and 2 Ni at 2.10 Å. The shortest Ni–Fe distance is 3.00 Å, Fe–Fe 3.01 Å and Ni–Ni 3.02 Å.", "Formation energy: −1.459 eV per atom, from ferromagnetic fcc Ni (space group Fm-3m), ferromagnetic bcc Fe (space group Im-3m) and O₂ molecules.", "Magnetism: ferrimagnetic, with a net moment of 1.96 μB per formula unit (μ₀M = 0.298 T). Spins are parallel out to 3.02 Å, and opposed in all of the Fe1–Fe2 pairs at 3.50 Å and in all of the Fe2–Ni pairs at 3.52 Å. The moments within atomic spheres, whose radii are about 0.4 of each atom's shortest bond and so grow with it, are Ni 1.40, Fe1 3.54, Fe2 −3.22, O1 0.11, O2 0.06 μB.", "This is the lowest state found from 32 collinear starts. On one structure close to the final one, rougher runs with fewer k-points give the states these energies in meV per Ni or Fe atom, by the share of pairs that are opposed: this order (none of Fe1–Ni at 3.00 Å and all of Fe1–Fe2 at 3.50 Å), −326; all of Fe1–Ni at 3.00 Å and all of Fe1–Fe2 at 3.50 Å, −206; half of Fe1–Ni at 3.00 Å and none of Fe1–Fe2 at 3.50 Å, −186; Fe opposed to Ni (all of Fe1–Ni at 3.00 Å and none of Fe1–Fe2 at 3.50 Å) (1.2 to 3.3 μB on Fe), −173; parallel (1.2 to 3.4 μB on Fe), 0. With each relaxed and with the full k-points, this state lies 203 meV per Ni or Fe atom below the state whose large Ni and Fe spins are parallel. The list leaves out further states, from −157 up.", "Band gap (vdW-DF2): none, as the valence and conduction bands overlap, by at least 0.20 eV. The density of states at the Fermi level, averaged over about 0.1 eV, is 0.11 per eV per atom. Its spin polarisation is 2%, in favour of the minority spin. It isn't a half-metal: the minority spin has a gap of 0.19 eV, but the Fermi level lies 0.09 eV above it."]}, "run_times": {"this_calculation": ["VASP, vdW-DF2 single point, 30 runs (14 atoms): from 94 s (3×3×3 k-mesh, spin-polarised, light settings) to 70 min (108 k-points, spin-polarised, light settings) on 16 vCPUs, summing to 6.5 h.", "VASP, vdW-DF2 single point, 6 runs (28 atoms, 54 k-points, spin-polarised, light settings): 4.2 to 62 min each on 32 vCPUs, summing to 2.4 h.", "The learned potential PET-OMat, finite-difference Hessian to precondition DFT's relaxation, 8 runs (14 atoms): 10 to 14 s each on 4 vCPUs, summing to 92 s.", "VASP, vdW-DF2 relaxation, 8 runs (14 atoms, spin-polarised): from 21 min (300 k-points, 3 steps) to 1.9 h (5×5×5 k-mesh, 14 steps) on 16 vCPUs, summing to 9.6 h.", "VASP, vdW-DF2 single point with band energies (14 atoms, 300 k-points, bands at 595 k-points, spin-polarised): 47 min on 16 vCPUs (Intel Xeon).", "Together these used 346 vCPU-hours."]}}